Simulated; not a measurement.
{"formula": "CuFeRhS4", "space_group": "P4_122", "property": "electric field gradients and quadrupole couplings", "method": {"name": "r²SCAN", "program": "dft", "known_error": "In our tests on 74 crystals, none a known magnet or with a U, 83 quadrupole couplings lay typically 10% from the measured ones, but small ones can be far off, and in four salts with nearly degenerate d orbitals Fe's Mössbauer splittings were mostly 1.6 to 3 times too large."}, "notes": ["The gradients are for atoms at rest. Vzz is the tensor's principal value of largest size. A coupling is the size of eQVzz/h, for the isotope's tabulated quadrupole moment Q (Stone, IAEA, INDC(NDS)-0833, 2021). A site's number counts its element's sites in the structure's order.", "The gradients are those of the magnetic state, whose order, uneven filling of the orbitals or slight distortion can give a site a gradient or an asymmetry that the structure's symmetry forbids. Where it makes a site's atoms differ, the largest is given. An NQR line leaves out the hyperfine field of that order, which would split it.", "The remaining notes are on the crystal's structure and ground state.", "r²SCAN's large moments can open a gap in a chalcogenide or pnictide of Fe, Co or Ni that is really a metal, as FeSe is, though a real gap may also be over twice as wide.", "r²SCAN can choose the wrong magnetic order, or give one to a crystal that really has none."], "values": {"sites": {"Cu": {"Vzz_1e21_V_per_m2": -0.68, "asymmetry": 0.67, "Vzz_axis": "at 34° to its shortest bond (to S)", "isotope": "63Cu", "quadrupole_coupling_size_MHz": 3.61, "highest_NQR_line_MHz": 1.93}, "Fe": {"Vzz_1e21_V_per_m2": -13.3, "asymmetry": 0.01}, "Rh": {"Vzz_1e21_V_per_m2": -2.45, "asymmetry": 0.23}, "S1": {"Vzz_1e21_V_per_m2": 1.44, "asymmetry": 0.19, "isotope": "33S", "quadrupole_coupling_size_MHz": 2.42, "highest_NQR_line_MHz": 1.22}, "S2": {"Vzz_1e21_V_per_m2": -1.49, "asymmetry": 0.18, "isotope": "33S", "quadrupole_coupling_size_MHz": 2.5, "highest_NQR_line_MHz": 1.26}}}, "structure": {"cell": {"a": 6.868, "c": 9.714}, "sites": [["Cu", "4c", 0.2533, 0.2533, 0.375], ["Fe", "4a", 0, 0.2478, 0], ["Rh", "4b", 0.5, 0.2434, 0], ["S", "8d", 0.0126, 0.2439, 0.7625], ["S", "8d", 0.246, 0.476, 0.9928]], "relaxed_in": "r²SCAN", "starting_structure": "a calculated one from the Open Quantum Materials Database"}, "ground_state": {"method": "r²SCAN", "program": "dft", "energy_above_hull_meV_per_atom": 31, "magnetic_order": "antiferromagnetic"}, "notes_on_the_results": {"notes": ["By Löwdin's projections, Cu's d orbitals hold 9.68 electrons, and dxy + dx²−y² − (dxz + dyz)/2 − dz² is −0.01, with z along the axis of Vzz. These counts move charge from anions to cations, so they compare only between sites with like neighbours, and to about 0.03 electron. A positive imbalance makes Vzz more positive, but uneven p orbitals, which aren't counted, often outweigh it."]}, "run_times": {"this_property": ["r²SCAN single point with electric field gradients (28 atoms, 96 k-points, spin-polarised): 3.8 min on 16 vCPUs (Intel Xeon).", "r²SCAN single point (28 atoms, 96 k-points, spin-polarised): 4.0 min on 16 vCPUs (Intel Xeon).", "Together these used 2.1 vCPU-hours."]}}